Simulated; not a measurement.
{"formula": "LiAc2Pt4Si3", "space_group": "P-4m2", "property": "Bader charges", "method": {"name": "r²SCAN, with Bader's analysis of the density", "program": "our DFT code", "known_error": "In our tests on over 100 crystals, our DFT code's and VASP's mean charges of an element differed by 0.01 e in the median, and by about 0.3 e at most, in perchlorates, where our DFT code's match a calculation with all the electrons."}, "notes": ["Sites are numbered by element in the order of the structure's list, and are given only where an element's atoms differ by 0.05 e or more.", "A Bader charge is not an oxidation state: in a salt it's usually smaller, and in an alloy it also counts how the atoms share the space.", "Our own script averages the atoms' charges, and gives any maximum of the density on a bond between two like atoms of a non-metal or metalloid to those atoms.", "Electrons between the atoms, as in an electride, count as an atom's unless the density has a maximum there.", "The values leave out spin–orbit coupling."], "structure": {"cell": {"a": 4.356, "c": 10.087}, "sites": [["Li", "1a", 0, 0, 0], ["Ac", "2g", 0, 0.5, 0.2441], ["Pt", "1c", 0.5, 0.5, 0.5], ["Pt", "1d", 0, 0, 0.5], ["Pt", "2g", 0, 0.5, 0.8695], ["Si", "1b", 0.5, 0.5, 0], ["Si", "2g", 0, 0.5, 0.6242]], "relaxed_in": "r²SCAN", "starting_structure": "a calculated one from the Alexandria database"}, "values": {"mean_charges_e": {"Li": 0.85, "Ac": 1.78, "Pt": -1.47, "Si": 0.48}, "charges_of_unlike_sites_e": {"Pt1": -1.19, "Pt2": -1.26, "Pt3": -1.71, "Si1": 0.14, "Si2": 0.65}, "mean_basin_volumes_Å3": {"Li": 3.2, "Ac": 22.9, "Pt": 25.0, "Si": 14.1}}, "ground_state": {"method": "r²SCAN", "program": "our DFT code", "energy_above_hull_meV_per_atom": 0, "magnetic_order": "none"}, "run_times": {"this_property": ["Our DFT code, r²SCAN single point with Bader charges (10 atoms, 486 k-points): 67 s on 4 vCPUs (Intel Xeon)."]}}